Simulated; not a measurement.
{"formula": "Ce2Ge3O9", "space_group": "P-1", "property": "effective masses", "method": {"name": "r²SCAN+U without spin–orbit coupling or phonons, as the bare bands' conductivity masses, averaged over each edge's carriers at 300 K", "program": "The DFT code and BoltzTraP2 26.3.1"}, "notes": ["A carrier's mass is the harmonic mean over directions.", "The distance to the next band is the least at one k-point, among the states within 0.1 eV of the edge.", "A density-of-states mass is that of one band with both spins which would hold as many carriers.", "The moments are held in their order, which a real crystal may have lost at 300 K. Another order, even of nearly the same energy, can halve or double a heavy mass.", "Values are capped at 50 mₑ. A heavier mass is only rough, and the interpolation's noise can make it far too light.", "These masses can depend strongly on the U, and with the same U two codes differed by a quarter in one of our tests. Real carriers in such a crystal may hop as small polarons, which are left out.", "Coordinates of k are in the reciprocal axes of the conventional cell.", "The remaining notes are on the crystal's structure and ground state.", "In our tests on UO₂, CeO₂ and CeF₃, the gap in r²SCAN+U was about 1 to 3 eV too narrow (against the measured gaps in Chen and Kaltsoyannis, J. Phys. Chem. C 126, 11426, 2022; Lukens et al., Chemical Science, 2023; and Itoh et al., Journal of Luminescence, 2009).", "r²SCAN+U can choose the wrong magnetic order, or give one to a crystal that really has none."], "caution": "Some of these results are doubtful; see the notes after them.", "values": {"electron_mass_mₑ": 0.55, "electron_masses_by_direction_mₑ": {"at 14° from [1−10]": 0.46, "at 27° from a": 0.49, "at 11° from the normal to the ab plane": 0.83}, "electron_density_of_states_mass_mₑ": 0.36, "effective_density_of_conduction_states_at_300_K_per_cm3": 5.4e+18, "conduction_bottom_at": "Γ", "distance_to_the_next_conduction_band_of_its_spin_eV": 0.35, "distance_to_the_conduction_bottom_of_the_other_spin_eV": 0.06, "hole_mass_mₑ": "over 50", "hole_masses_by_direction_mₑ": {"at 11° from [111]": "over 50", "at 19° from a": "over 50", "at 20° from [1−11]": "over 50"}, "hole_density_of_states_mass_mₑ": 24, "effective_density_of_valence_states_at_300_K_per_cm3": 3e+21, "valence_top_at": "zone-boundary point k = (0, 0.5, −0.5)", "distance_to_the_next_valence_band_of_its_spin_eV": 0.01, "distance_to_the_valence_top_of_the_other_spin_eV": 2.66}, "structure": {"cell": {"a": 5.719, "b": 7.712, "c": 8.765, "alpha": 107.81, "beta": 108.37, "gamma": 91.3}, "sites": [["Ce", "2i", 0.1336, 0.1984, 0.2173], ["Ce", "2i", 0.1869, 0.8156, 0.4147], ["Ge", "2i", 0.2384, 0.5141, 0.0028], ["Ge", "2i", 0.3366, 0.4878, 0.66], ["Ge", "2i", 0.4284, 0.0746, 0.8539], ["O", "2i", 0.0092, 0.6752, 0.0458], ["O", "2i", 0.1232, 0.0127, 0.6966], ["O", "2i", 0.1325, 0.5197, 0.7795], ["O", "2i", 0.1722, 0.291, 0.4999], ["O", "2i", 0.2906, 0.9923, 0.9982], ["O", "2i", 0.3533, 0.5371, 0.2338], ["O", "2i", 0.4031, 0.683, 0.6183], ["O", "2i", 0.4179, 0.9688, 0.3035], ["O", "2i", 0.4672, 0.3273, 0.954]], "relaxed_in": "r²SCAN+U (U = 1 eV on Ce)", "starting_structure": "a calculated one from the Materials Project"}, "ground_state": {"method": "r²SCAN+U", "program": "dft", "energy_above_hull_meV_per_atom": 0, "magnetic_order": "ferromagnetic", "kind_of_order_is_decided_in_this_method": false}, "notes_on_the_results": {"notes": ["The valence band comes within 0.02 eV of its top at Γ too.", "Holes, whose edge lies at the zone-boundary point k = (0, 0.5, −0.5): 380 mₑ at 11° from [111], 710 at 19° from a and 1600 at 20° from [1−11], with a harmonic mean of 650. Their band comes within 0.02 eV of that edge at Γ, where the gap counts as direct. Their density-of-states mass, that of one band with both spins which would hold as many carriers as all their valleys do, is 24.3 mₑ. At the edge's own wavevector, the next band of its spin lies 0.03 eV lower. Among the states within 0.1 eV of the edge, that vertical distance falls to about 0.01 eV. The other spin's edge lies about 2.66 eV lower.", "The gap of these bands, 1.27 eV, is well under HSE06's, 2.89, so their edges may be other states than the real ones, or have other shapes.", "The conduction band may be cerium's 4f, which r²SCAN misplaces.", "The remaining notes are on the crystal's structure and ground state.", "The magnetic order is undecided, since the lowest states are too close to rank with confidence."], "on_the_method": {"known_error": "We have no test on magnets or on bands as narrow as its holes', whose masses depend strongly on the functional and the U, and whose real carriers often hop as small polarons."}}, "run_times": {"this_property": ["r²SCAN+U single point with band energies, 6 runs (28 atoms, 120 k-points, spin-polarised): from 2.5 min (bands at 1 k-point) to 4.5 min (bands at 320 k-points) on 16 vCPUs (AMD EPYC), summing to 20 min.", "BoltzTraP2, band interpolation and Boltzmann transport (28 atoms, 9 bands, 347 irreducible k-points): 7 s on 4 vCPUs (Intel Xeon).", "Together these used 5.2 vCPU-hours."]}}